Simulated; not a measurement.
{"series": "Guests put into the same voids of amorphous Ru₅₀Zr₅₀, in which only the guest changes", "guest": "Mo", "host": "amorphous Ru₅₀Zr₅₀", "what": "One extra Mo atom, put in turn into each cell's roomiest void and the roomiest that lies 4.5 Å or more from that, and the lowest way that was found out of the place in which it comes to rest. That can be the site of a host atom, which it has pushed away. These are single hops, often uphill or with neighbours moving too, and not a path across the film.", "method": "Plane-wave PAW DFT in our DFT code, in neutral cells at the host's own lattice, with a Gaussian smearing of 0.1 eV and no vibrational terms. r²SCAN relaxed the atoms to about 0.025 eV/Å, and ran climbing-image elastic bands to 0.06, at the one k-point (¼, ¼, ¼) and without the program's default test that a top has only one unstable direction. Its energies are single points with a search for lower electronic states, on a shifted 2×2×2 mesh, with a smooth cutoff centred on 510 eV, and are extrapolated to no smearing. PBEsol and RPBE have the same structures, scaled to the host's volume in that functional, with no relaxation or search of their own, so a very low barrier can come out negative. They start from r²SCAN's state, or for a foreign guest from V to Ni afresh, with a moment on it.", "search": "The learned potential PET-MAD-S 1.6 let the guest fall, up to six times, to any lower state that it found within 2 Å or behind a barrier under 0.3 eV. It then pulled it in up to 16 directions until it rested in a well 2 Å or more away, and relaxed up to six of those paths. r²SCAN ran up to four of the lowest. From r²SCAN's start, another learned potential then made bands to up to 32 points around the guest, and r²SCAN ran up to three of the lowest. Where r²SCAN met a lower start, both searches proposed again from there, for up to six rounds in all. r²SCAN's lowest band from the last start that moves the guest 1.8 Å or more is given, with any that ends in a well preferred. In 1 of the voids a like guest's result pointed to a much lower path or site, so its path, or its whole structure with this guest in its place, was tried too, with more rounds from any lower start. ", "definitions": "The solution energy is the cell's with the guest, less the host's and that of an atom of the guest's element. Where the host relaxed to a lower state once the guest was taken out, that state is the reference (host_settled_by_eV). The barrier is the path's top over its start, and the top over the element is the sum of those two. Any settling of the glass along the path counts in its top and end. An element's reference is its crystal, relaxed in each functional: body-centred cubic Mo. A rate is (kT/h) exp(−barrier/kT), with that prefactor assumed, for a guest that is already at the start. It ignores the hop back, and so is no rate of diffusion. Neighbours lie within 0.45 Å of the sum of the two covalent radii. Charges and volumes are Bader's, and are null where the program warned of unstable basins at or beside the guest, and for Be, whose charges proved erratic. Moments are Hirshfeld's, and in a host that is otherwise no magnet a small one on the cell alone may be an artefact. atoms_near lists those within 3.6 Å of the guest, by their x, y and z from it in Å. band is at the one k-point, and gives each image's distance of the guest from its start in Å, and its energy in eV. Of the other bands, an unfinished one was usually stopped as too high, so its top is no saddle, and one to no well ends under 0.05 eV below its top. band's_warnings are the program's own codes. estimated_change_at_a_relaxed_volume_eV comes from the pressures and the bulk modulus, and isn't included in any value.", "lab_check": "This missed its check. In 16 scored cases in glasses of metals alone, the main method's mean barrier was on average 48% from the measured activation energy of diffusion (Hahn et al., 1987; Dörner and Mehrer, 1991; Sharma et al., 1994; Faupel et al., 2003; Rigoni et al., 2024), and too low in all, where our mark was 20%. So these single hops' barriers and rates shouldn't be taken for those of long-range diffusion. Changes between guests in one glass were off by a mean of 0.18 eV, or 65% of their measured size, and 8 of the 8 over 0.3 eV had the right sign. Ag's mean barrier in CuZr was 32% over a doubtful measurement that we had set aside beforehand. No solution energy was checked.", "known_errors": "Sites differ, so in nitrides and carbides a case's mean solution energy has a standard error of about 0.24 eV (34% of its typical size), and its mean barrier one of 0.23 eV (18%). In other hosts those are 0.16 eV (26%) and 0.18 eV (16%). A missed path leaves a barrier too high, and a missed site leaves a solution energy too high and usually its barrier too low. A settling of the glass that no run exposed counts as binding, and leaves a solution energy too low. The later rounds of the search lowered the first round's top by over 0.1 eV in 161 of 791 voids. In 5% of hops the motion across the top is chiefly the host's, so the barrier of the guest's own step may differ. In 15 cases, a search twice as hard from another seed moved 90 solution energies by a mean of 0.24 eV (31% of their mean size): 22 down and 14 up by over 0.1 eV, and at worst by 2.0. It moved 88 barriers by a mean of 0.29 eV (22% of their mean size): 22 down and 24 up by over 0.1 eV, and at worst by 2.5. It moved those 15 cases' mean barriers by a mean of 0.16 eV (12% of their mean size). Going from the one k-point to the mesh moved 1309 barriers of voids and vacancies by a mean of 0.05 eV (5% of their mean size), and a 3×3×3 mesh then moved 16 voids' barriers by a mean of 0.02 eV (1% of their mean size). VASP's r²SCAN, on the same structures, differed from 23 barriers by a mean of 0.005 eV (0.5% of their mean size). The test of a top's order left 13 voids' barriers unchanged, 12 of them in metallic glasses. Three more, in trial cells of nitrides, gave no comparison, as the repeat found a lower start. No larger cell was tried.", "the_host": {"cells": "3 periodic cells with no surface, chosen from four or five for a low energy and no strong Bragg peak, though so small a cell can be partly ordered or demixed. Learned potentials quenched them from the melt (NEP89, under 1 GPa, at about 7 and 30 K/ps; PET-MAD-S 1.6 at about 50 K/ps). The learned PET-MAD-S 1.6 annealed each briefly and kept whichever of 570 or more local disturbances, swaps of unlike atoms among them, lowered it, and r²SCAN relaxed it to about zero stress. Such a glass can still settle further, and a deposited film can be more porous, less pure or crystalline.", "atoms_in_a_cell": {"Ru": 50, "Zr": 50}, "in_r²SCAN_without_spin": {"density_g_cm3": 8.82, "one_cell's_rough_bulk_modulus_GPa": 170, "states_at_the_Fermi_level_per_eV_and_atom": 0.71}}, "over_the_voids": {"solution_energy_eV": {"count": 6, "mean": {"r²SCAN": 0.87, "PBEsol": 0.7}, "r²SCAN's_range": [0.2, 1.29], "r²SCAN's_standard_error": 0.17, "methods'_agreement_beyond_0.05_eV": {"on_each_member's_sign": {"agree": 6, "disagree": 0}, "on_each_pair's_order": {"agree": 14, "disagree": 1}}}, "barrier_eV": {"count": 6, "mean": {"r²SCAN": 1.04, "PBEsol": 1.09, "RPBE": 0.99}, "r²SCAN's_range": [0.59], "r²SCAN's_standard_error": 0.22, "methods'_agreement_beyond_0.05_eV": {"on_each_member's_sign": {"agree": 6, "disagree": 0}, "on_each_pair's_order": {"agree": 12, "disagree": 3}}}, "top_over_the_element_eV": {"count": 6, "mean": {"r²SCAN": 1.91, "PBEsol": 1.79, "RPBE": 1.75}, "r²SCAN's_range": [2.33], "r²SCAN's_standard_error": 0.14, "methods'_agreement_beyond_0.05_eV": {"on_each_member's_sign": {"agree": 6, "disagree": 0}, "on_each_pair's_order": {"agree": 12, "disagree": 2, "too_close_to_tell": 1}}}}, "voids": [{"cell": 1, "took_the_site_of_a_host_atom": "Ru", "solution_energy_eV": {"r²SCAN": 0.82, "PBEsol": 0.52, "RPBE": 0.67}, "barrier_eV": {"r²SCAN": 1.51, "PBEsol": 1.64, "RPBE": 1.45}, "top_over_the_element_eV": {"r²SCAN": 2.33, "PBEsol": 2.16, "RPBE": 2.12}, "end_over_start_eV": {"r²SCAN": 1.16, "PBEsol": 1.2, "RPBE": 1.12}, "log10_of_the_hop's_rate_per_s": {"100 °C": {"r²SCAN": -7.5, "PBEsol": -9.2, "RPBE": -6.7, "spread": 2.5}, "400 °C": {"r²SCAN": 1.8, "PBEsol": 0.9, "RPBE": 2.3, "spread": 1.4}}, "in_r²SCAN": {"start's_distance_from_the_void_Å": 1.5, "at_the_start": {"neighbours": {"Ru": {"count": 6, "shortest_Å": 2.53, "mean_Å": 2.95}, "Zr": {"count": 7, "shortest_Å": 2.81, "mean_Å": 3.05}}, "charge_e": -0.27, "volume_Å³": 19.6, "moment_μB": 0.0, "atoms_near": "Ru -0.35 -2.23 1.14; Ru -2.31 0.99 -0.82; Zr 0.83 -2.17 -1.59; Zr 2.75 0.82 0.15; Zr 0.75 2.30 -1.61; Zr -2.16 -1.92 -0.72; Ru 1.59 -0.74 2.42; Ru -0.79 2.94 0.45; Zr 0.54 1.72 2.51; Zr -2.68 0.18 1.65; Ru 2.46 -1.96 0.39; Ru 1.19 -0.12 -3.05; Zr -1.42 0.36 -3.24"}, "host_atoms_displaced_over_1_Å_at_the_start": {"Ru": 1}, "rise_in_the_cell's_pressure_on_insertion_GPa": 1.19, "estimated_change_at_a_relaxed_volume_eV": {"solution_energy": -0.05, "barrier": -0.07}, "at_the_top": {"neighbours": {"Ru": {"count": 5, "shortest_Å": 2.4, "mean_Å": 2.81}, "Zr": {"count": 5, "shortest_Å": 2.75, "mean_Å": 2.96}}, "charge_e": -0.23, "volume_Å³": 20.4, "moment_μB": 0.0, "atoms_near": "Ru 0.63 -0.71 2.21; Ru 1.03 -2.36 0.24; Ru -1.65 -1.84 0.79; Zr -0.96 2.05 -1.55; Zr 2.01 1.65 1.07; Zr -0.81 -2.13 -1.81; Zr -1.20 1.75 2.10; Ru 2.96 -0.68 0.65; Zr 2.24 -1.17 -2.20; Ru -0.39 -0.13 -3.35"}, "moving_most_across_the_top": "the guest", "at_the_end": {"neighbours": {"Ru": {"count": 8, "shortest_Å": 2.66, "mean_Å": 2.97}, "Zr": {"count": 5, "shortest_Å": 2.68, "mean_Å": 2.91}}, "charge_e": -0.18, "volume_Å³": 18.8, "moment_μB": 0.0}, "jump_Å": 2.33, "neighbours_left_behind": 5, "other_atoms_that_moved_over_1_Å": ["Zr 1.8", "Ru 1.6"], "band": [[0.0, 0.0], [0.1, 0.13], [0.2, 0.37], [0.5, 0.62], [0.9, 1.15], [1.6, 1.63], [2.3, 1.16]], "other_bands'_tops_eV": ["1.63", "1.68", "2.20 (unfinished)", "2.45 (unfinished)"], "moved_with_spin": false, "rise_in_the_cell's_pressure_from_start_to_top_GPa": 0.64}}, {"cell": 1, "solution_energy_eV": {"r²SCAN": 1.19, "PBEsol": 1.01, "RPBE": 1.01}, "barrier_eV": {"r²SCAN": 0.65, "PBEsol": 0.89, "RPBE": 0.7}, "top_over_the_element_eV": {"r²SCAN": 1.83, "RPBE": 1.72}, "end_over_start_eV": {"r²SCAN": -0.11, "PBEsol": 0.04, "RPBE": 0.01}, "log10_of_the_hop's_rate_per_s": {"100 °C": {"r²SCAN": 4.2, "PBEsol": 0.9, "RPBE": 3.4, "spread": 3.3}, "400 °C": {"r²SCAN": 8.3, "PBEsol": 6.5, "RPBE": 7.9, "spread": 1.8}}, "in_r²SCAN": {"start's_distance_from_the_void_Å": 0.9, "at_the_start": {"neighbours": {"Ru": {"count": 2, "shortest_Å": 2.52, "mean_Å": 2.53}, "Zr": {"count": 8, "shortest_Å": 2.53, "mean_Å": 2.97}}, "charge_e": -0.87, "volume_Å³": 21.8, "moment_μB": 0.0}, "host_atoms_displaced_over_1_Å_at_the_start": {}, "rise_in_the_cell's_pressure_on_insertion_GPa": 1.64, "estimated_change_at_a_relaxed_volume_eV": {"solution_energy": -0.09, "barrier": -0.04}, "at_the_top": {"neighbours": {"Ru": {"count": 3, "shortest_Å": 2.34, "mean_Å": 2.59}, "Zr": {"count": 6, "shortest_Å": 2.64, "mean_Å": 2.92}}, "charge_e": -0.51, "volume_Å³": 20.6, "moment_μB": 0.0}, "moving_most_across_the_top": "the guest", "at_the_end": {"neighbours": {"Ru": {"count": 6, "shortest_Å": 2.44, "mean_Å": 2.99}, "Zr": {"count": 7, "shortest_Å": 2.74, "mean_Å": 3.07}}, "charge_e": -0.34, "volume_Å³": 19.2, "moment_μB": 0.0}, "jump_Å": 2.92, "neighbours_left_behind": 5, "other_atoms_that_moved_over_1_Å": ["Zr 1.1"], "band": [[0.0, 0.0], [0.0, 0.0], [0.2, 0.1], [0.4, 0.32], [0.8, 0.56], [1.1, 0.67], [1.8, 0.19], [2.2, 0.04], [2.4, -0.01], [2.7, 0.01], [2.9, -0.07]], "other_bands'_tops_eV": ["0.84 (unfinished)", "1.05 (unfinished)", "1.29 (unfinished)", "1.79 (unfinished)"], "proposed_paths_that_gave_no_band": 1, "moved_with_spin": false, "rise_in_the_cell's_pressure_from_start_to_top_GPa": 0.33}}, {"cell": 2, "doubts": ["Some of these results are doubtful; see the notes after them."], "solution_energy_eV": {"r²SCAN": 0.2, "PBEsol": 0.13, "RPBE": 0.11}, "end_over_start_eV": {"PBEsol": 1.83, "RPBE": 1.75}, "log10_of_the_hop's_rate_per_s": {"100 °C": {"r²SCAN": -12.8, "PBEsol": -12.9, "RPBE": -11.3, "spread": 1.6}, "400 °C": {"r²SCAN": -1.1, "PBEsol": -1.1, "RPBE": -0.3, "spread": 0.8}}, "in_r²SCAN": {"start's_distance_from_the_void_Å": 1.4, "at_the_start": {"neighbours": {"Ru": {"count": 4, "shortest_Å": 2.39, "mean_Å": 2.72}, "Zr": {"count": 9, "shortest_Å": 2.73, "mean_Å": 3.18}}, "charge_e": -0.45, "volume_Å³": 20.2, "moment_μB": 0.0, "atoms_near": "Ru -0.81 2.23 0.23; Ru -1.96 -1.60 -0.54; Zr -1.66 0.10 2.16; Ru -0.58 -0.87 -2.58; Zr 1.01 -2.72 -0.14; Zr 2.18 0.01 -1.98; Ru 0.67 -1.50 2.65; Zr 1.83 2.55 -0.11; Zr 2.92 -0.56 1.28; Zr -0.32 1.85 -2.66; Zr 0.80 1.68 2.74; Zr -3.21 0.77 -0.54"}, "host_atoms_displaced_over_1_Å_at_the_start": {"Ru": 1}, "rise_in_the_cell's_pressure_on_insertion_GPa": 1.65, "estimated_change_at_a_relaxed_volume_eV": {"solution_energy": -0.09, "barrier": -0.01}, "at_the_top": {"neighbours": {"Ru": {"count": 6, "shortest_Å": 2.5, "mean_Å": 2.76}, "Zr": {"count": 6, "shortest_Å": 2.61, "mean_Å": 3.03}}, "charge_e": -0.11, "volume_Å³": 17.2, "moment_μB": 0.0}, "moving_most_across_the_top": "Zr, 2.6 Å from the guest", "at_the_end": {"neighbours": {"Ru": {"count": 6, "shortest_Å": 2.56, "mean_Å": 2.74}, "Zr": {"count": 6, "shortest_Å": 2.69, "mean_Å": 3.06}}, "charge_e": -0.02, "volume_Å³": 17.2, "moment_μB": 0.0}, "jump_Å": 2.71, "neighbours_left_behind": 6, "other_atoms_that_moved_over_1_Å": ["Zr 1.7", "Zr 1.5", "Ru 1.2", "Zr 1.1", "Ru 1.1"], "band": [[0.0, 0.0], [0.1, 0.06], [0.2, 0.0], [0.5, 0.43], [1.0, 1.11], [1.3, 1.37], [1.8, 1.37], [2.0, 1.33], [2.2, 1.61], [2.6, 1.84], [2.7, 1.76]], "other_bands'_tops_eV": ["1.93", "2.10", "2.02 (unfinished)", "2.13 (unfinished)", "2.03 (unfinished)"], "moved_with_spin": false, "rise_in_the_cell's_pressure_from_start_to_top_GPa": 0.1}, "notes_on_the_results": {"doubts": ["The end lies under 0.05 eV below the top, on the band or in the single points, so the guest may fall straight back."]}}, {"cell": 2, "solution_energy_eV": {"r²SCAN": 1.29, "PBEsol": 1.17, "RPBE": 1.15}, "barrier_eV": {"r²SCAN": 0.59, "PBEsol": 0.57, "RPBE": 0.5}, "top_over_the_element_eV": {"r²SCAN": 1.88, "PBEsol": 1.75, "RPBE": 1.66}, "end_over_start_eV": {"r²SCAN": 0.46, "PBEsol": 0.52, "RPBE": 0.42}, "log10_of_the_hop's_rate_per_s": {"100 °C": {"r²SCAN": 5.0, "PBEsol": 5.1, "RPBE": 6.1, "spread": 1.1}, "400 °C": {"r²SCAN": 8.7, "PBEsol": 8.9, "RPBE": 9.4, "spread": 0.7}}, "in_r²SCAN": {"start's_distance_from_the_void_Å": 1.3, "at_the_start": {"neighbours": {"Ru": {"count": 4, "shortest_Å": 2.53, "mean_Å": 2.74}, "Zr": {"count": 7, "shortest_Å": 2.61, "mean_Å": 3.06}}, "charge_e": -0.46, "volume_Å³": 20.5, "moment_μB": 0.0}, "host_atoms_displaced_over_1_Å_at_the_start": {"Zr": 1}, "rise_in_the_cell's_pressure_on_insertion_GPa": 1.56, "estimated_change_at_a_relaxed_volume_eV": {"solution_energy": -0.08, "barrier": -0.01}, "at_the_top": {"neighbours": {"Ru": {"count": 3, "shortest_Å": 2.38, "mean_Å": 3.06}, "Zr": {"count": 8, "shortest_Å": 2.63, "mean_Å": 2.99}}, "charge_e": -0.9, "volume_Å³": 22.2, "moment_μB": 0.0}, "moving_most_across_the_top": "the guest", "at_the_end": {"neighbours": {"Ru": {"count": 1, "shortest_Å": 2.37, "mean_Å": 2.37}, "Zr": {"count": 8, "shortest_Å": 2.68, "mean_Å": 2.95}}, "charge_e": null, "moment_μB": 0.0}, "jump_Å": 2.5, "neighbours_left_behind": 5, "other_atoms_that_moved_over_1_Å": ["Zr 1.4", "Ru 1.3"], "band": [[0.0, 0.0], [0.3, 0.13], [0.8, 0.54], [1.4, 0.67], [1.7, 0.61], [2.0, 0.39], [2.0, 0.48], [2.1, 0.47], [2.4, 0.52], [2.5, 0.56]], "band's_warnings": ["neb_end_point"], "other_bands'_tops_eV": ["0.77", "0.81", "1.20 (unfinished)", "1.54 (unfinished)", "1.55 (unfinished)"], "moved_with_spin": false, "rise_in_the_cell's_pressure_from_start_to_top_GPa": 0.09}}, {"cell": 3, "barrier_eV": {"PBEsol": 0.81, "RPBE": 0.74}, "end_over_start_eV": {"PBEsol": 0.28, "RPBE": 0.31}, "log10_of_the_hop's_rate_per_s": {"100 °C": {"r²SCAN": 2.6, "PBEsol": 2.0, "RPBE": 2.9, "spread": 0.9}, "400 °C": {"r²SCAN": 7.4, "PBEsol": 7.1, "RPBE": 7.6, "spread": 0.5}}, "in_r²SCAN": {"start's_distance_from_the_void_Å": 1.0, "at_the_start": {"neighbours": {"Ru": {"count": 6, "shortest_Å": 2.4, "mean_Å": 2.58}, "Zr": {"count": 6, "shortest_Å": 2.96, "mean_Å": 3.13}}, "charge_e": 0.38, "volume_Å³": 15.2, "moment_μB": 0.0}, "host_atoms_displaced_over_1_Å_at_the_start": {"Ru": 7, "Zr": 4}, "rise_in_the_cell's_pressure_on_insertion_GPa": 1.07, "estimated_change_at_a_relaxed_volume_eV": {"solution_energy": -0.04, "barrier": -0.02}, "at_the_top": {"neighbours": {"Ru": {"count": 7, "shortest_Å": 2.4, "mean_Å": 2.73}, "Zr": {"count": 5, "shortest_Å": 3.04, "mean_Å": 3.38}}, "charge_e": 0.46, "volume_Å³": 16.4, "moment_μB": 0.0}, "moving_most_across_the_top": "the guest", "at_the_end": {"neighbours": {"Ru": {"count": 5, "shortest_Å": 2.46, "mean_Å": 2.62}, "Zr": {"count": 7, "shortest_Å": 2.68, "mean_Å": 3.12}}, "charge_e": 0.02, "volume_Å³": 17.1, "moment_μB": 0.0}, "jump_Å": 2.73, "neighbours_left_behind": 6, "other_atoms_that_moved_over_1_Å": ["Ru 2.1"], "band": [[0.0, 0.0], [0.3, 0.3], [1.1, 0.78], [1.8, 0.1], [2.1, 0.52], [2.0, 0.67], [2.0, 0.45], [2.0, 0.59], [2.2, 0.64], [2.5, 0.58], [2.7, 0.32]], "band's_warnings": ["neb_end_point"], "other_bands'_tops_eV": ["0.78", "1.08 (unfinished)", "1.59 (unfinished)", "2.01 (unfinished)", "2.03 (unfinished)", "3.29 (unfinished)"], "moved_with_spin": false, "rise_in_the_cell's_pressure_from_start_to_top_GPa": 0.22}}, {"cell": 3, "solution_energy_eV": {"r²SCAN": 1.15, "PBEsol": 0.96, "RPBE": 1.08}, "barrier_eV": {"r²SCAN": 0.84, "PBEsol": 0.73, "RPBE": 0.72}, "top_over_the_element_eV": {"r²SCAN": 1.99, "PBEsol": 1.69, "RPBE": 1.8}, "end_over_start_eV": {"r²SCAN": 0.35, "PBEsol": 0.26, "RPBE": 0.25}, "log10_of_the_hop's_rate_per_s": {"100 °C": {"r²SCAN": 1.6, "PBEsol": 3.0, "RPBE": 3.2, "spread": 1.6}, "400 °C": {"r²SCAN": 6.9, "PBEsol": 7.7, "RPBE": 7.8, "spread": 0.9}}, "in_r²SCAN": {"start's_distance_from_the_void_Å": 2.0, "at_the_start": {"neighbours": {"Ru": {"count": 5, "shortest_Å": 2.42, "mean_Å": 2.76}, "Zr": {"count": 6, "shortest_Å": 2.66, "mean_Å": 3.06}}, "charge_e": -0.13, "volume_Å³": 18.4, "moment_μB": 0.0}, "host_atoms_displaced_over_1_Å_at_the_start": {"Zr": 2}, "rise_in_the_cell's_pressure_on_insertion_GPa": 1.0, "estimated_change_at_a_relaxed_volume_eV": {"solution_energy": -0.04, "barrier": 0.0}, "at_the_top": {"neighbours": {"Ru": {"count": 5, "shortest_Å": 2.34, "mean_Å": 2.93}, "Zr": {"count": 6, "shortest_Å": 2.69, "mean_Å": 2.89}}, "charge_e": -0.42, "volume_Å³": 19.8, "moment_μB": 0.0}, "moving_most_across_the_top": "the guest", "at_the_end": {"neighbours": {"Ru": {"count": 3, "shortest_Å": 2.42, "mean_Å": 2.87}, "Zr": {"count": 7, "shortest_Å": 2.62, "mean_Å": 2.92}}, "charge_e": -0.76, "volume_Å³": 21.6, "moment_μB": 0.0}, "jump_Å": 2.29, "neighbours_left_behind": 5, "other_atoms_that_moved_over_1_Å": ["Zr 1.4", "Ru 1.3", "Ru 1.3", "Ru 1.2"], "band": [[0.0, 0.0], [1.0, 0.84], [1.7, 0.44], [1.9, 0.41], [1.9, 0.46], [2.0, 0.51], [2.1, 0.39], [2.3, 0.15], [2.3, 0.29], [2.3, 0.31]], "band's_warnings": ["neb_end_point"], "other_bands'_tops_eV": ["0.84", "0.84", "1.01", "1.41 (unfinished)", "1.43 (unfinished)"], "proposed_paths_that_gave_no_band": 2, "moved_with_spin": false, "rise_in_the_cell's_pressure_from_start_to_top_GPa": 0.0}}], "run_times": ["a search for paths on the learned potential PET-MAD-S 1.6 (101 atoms): 1,942 s on 16 vCPUs (Intel Xeon).", "r²SCAN relaxations and elastic bands in our DFT code, for a guest in a void, 14 runs (101 atoms): 34 to 169 s each on one H200.", "searches for saddles and their ends with a learned potential, and not DFT, 7 runs (101 atoms): 46 to 143 s each on one shared H100.", "searches for lower electronic states, and single points in r²SCAN, PBEsol and RPBE, in our DFT code, 7 runs (100 to 101 atoms): 42 to 130 s each on one H200.", "a search for paths on the learned potential PET-MAD-S 1.6, 3 runs (101 atoms): 1,430 to 3,838 s each on 4 vCPUs (AMD EPYC, Intel Xeon).", "r²SCAN relaxations and elastic bands in our DFT code, for a guest in a void, 3 runs (101 atoms): 44 to 78 s each on one H100.", "searches for lower electronic states, and single points in r²SCAN, PBEsol and RPBE, in our DFT code, 2 runs (100 to 101 atoms): 48 to 132 s each on one H100.", "r²SCAN relaxation of an element's crystal in our DFT code (1 atoms): 9 s on 8 vCPUs (AMD EPYC).", "PBEsol relaxation of an element's crystal in our DFT code (1 atoms): 7 s on 8 vCPUs (AMD EPYC).", "RPBE relaxation of an element's crystal in our DFT code (1 atoms): 6 s on 8 vCPUs (AMD EPYC)."]}